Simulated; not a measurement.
{"series": "A free film of polar orthorhombic (Pca2₁) ZrO2 with (001) faces, 4 layers of cations thick, at its crystal's own lattice, with 2 × (H2O taken up) on each face of the cell", "what_changes": "what cancels the polarisation's bound charge", "about": "These values are gathered from the members' own records, and the series may have further members that aren't given here. A pair of members is compared in the methods that have both. The methods disagree on it if two put it in opposite orders, each by more than any stated margin, and it's otherwise too close to tell if one is within that margin. Signs are counted likewise. A percentage is null where the mean size is within the margin. Agreement between methods doesn't show that they're right.", "quantities": [{"quantity": "the film's energy over the compound's usual crystal, against free H2O at 0 K, in meV per cation", "methods_and_checks": [{"for": ["nothing"], "about": "Single points, in VASP unless another code is named, on r²SCAN+rVV10 structures that the learned potential PET-MAD searched, at 0 K with static nuclei. One-shot HSE06 is HSE06's energy and levels on r²SCAN+rVV10's orbitals, without self-consistency. r²SCAN+rVV10's adsorption energies of water, with no vibrations, against 10 heats measured on oxides' powders: 39% off on average (our mark is 25%), and 10 are too large in size; the changes between them are 59% off (mark 50%), and 26 of 33 go the right way. This missed our marks. r²SCAN+rVV10's adsorption energies of water and ammonia, with no vibrations, against 6 from thermal desorption off single faces of TiO2 and MgO: 24% off on average (our mark is 25%), and 5 are too large in size; the changes between them are 40% off (mark 50%), and 6 of 6 go the right way. This met our marks. r²SCAN+rVV10's surface energies with water, against 7 measured on powders: 62% off on average (our mark is 25%), and 0 are too large in size; the changes between them are 92% off (mark 50%), and 13 of 17 go the right way. This missed our marks. A search with twice the effort, from another seed, found a lower form, by over 0.02 J/m², in 3 of 34 films with an ending or moved ions that keep their phase. The largest gain was 0.09 J/m², or 8% of their mean surface energy. The records give the forms so found, but a film with no such start may have missed as much."}, {"for": ["1 × (H⁺ taken off on the polarisation's positive face and H⁺ added on its negative one)"], "about": "Single points, in VASP unless another code is named, on r²SCAN+rVV10 structures that the learned potential PET-MAD searched, at 0 K with static nuclei. One-shot HSE06 is HSE06's energy and levels on r²SCAN+rVV10's orbitals, without self-consistency. It hasn't been checked against measurements. A search with twice the effort, from another seed, found a lower form, by over 0.02 J/m², in 3 of 34 films with an ending or moved ions that keep their phase. The largest gain was 0.09 J/m², or 8% of their mean surface energy. The records give the forms so found, but a film with no such start may have missed as much."}], "members": [{"member": "nothing", "note": "A film that we count as having left this phase is 0.16 J/m² lower in r²SCAN+rVV10. Its faces have over 11 μC/cm² of uncancelled charge. Any faces with which it leaves its phase are passed over, so its faces needn't be those that it has at other thicknesses.", "r²SCAN+rVV10": 37.2, "r²SCAN": 35.1, "PBEsol": 28.3, "LDA": -116.3, "one-shot HSE06": 96.7, "HSE06": 94.8}, {"member": "1 × (H⁺ taken off on the polarisation's positive face and H⁺ added on its negative one)", "r²SCAN+rVV10": -46.7, "r²SCAN": -46.1, "PBEsol": -67.3, "LDA": -211.5, "one-shot HSE06": 19.2, "HSE06": 17.4}], "agreement": {"margin": 3.0, "all methods": {"on_each_member's_sign": {"agree": 0, "disagree": 2}, "on_each_pair's_order": {"agree": 1, "disagree": 0}}, "r²SCAN against r²SCAN+rVV10": {"on_each_member's_sign": {"agree": 2, "disagree": 0}, "on_each_pair's_order": {"agree": 1, "disagree": 0}, "mean_difference": -0.75, "mean_absolute_difference_as_percent_of_the_mean_size": 3.2, "mean_absolute_difference_in_changes_between_members_as_percent_of_their_mean_size": 3.2}, "PBEsol against r²SCAN+rVV10": {"on_each_member's_sign": {"agree": 2, "disagree": 0}, "on_each_pair's_order": {"agree": 1, "disagree": 0}, "mean_difference": -14.7, "mean_absolute_difference_as_percent_of_the_mean_size": 35.2, "mean_absolute_difference_in_changes_between_members_as_percent_of_their_mean_size": 13.9}, "LDA against r²SCAN+rVV10": {"on_each_member's_sign": {"agree": 1, "disagree": 1}, "on_each_pair's_order": {"agree": 1, "disagree": 0}, "mean_difference": -159.0, "mean_absolute_difference_as_percent_of_the_mean_size": 379.4, "mean_absolute_difference_in_changes_between_members_as_percent_of_their_mean_size": 13.5}, "one-shot HSE06 against r²SCAN+rVV10": {"on_each_member's_sign": {"agree": 1, "disagree": 1}, "on_each_pair's_order": {"agree": 1, "disagree": 0}, "mean_difference": 62.7, "mean_absolute_difference_as_percent_of_the_mean_size": 149.5, "mean_absolute_difference_in_changes_between_members_as_percent_of_their_mean_size": 7.6}, "HSE06 against r²SCAN+rVV10": {"on_each_member's_sign": {"agree": 1, "disagree": 1}, "on_each_pair's_order": {"agree": 1, "disagree": 0}, "mean_difference": 60.8, "mean_absolute_difference_as_percent_of_the_mean_size": 145.1, "mean_absolute_difference_in_changes_between_members_as_percent_of_their_mean_size": 7.7}}}, {"quantity": "the film's gap, in eV", "methods_and_checks": ["Single points, in VASP unless another code is named, on r²SCAN+rVV10 structures that the learned potential PET-MAD searched, at 0 K with static nuclei. One-shot HSE06 is HSE06's energy and levels on r²SCAN+rVV10's orbitals, without self-consistency. The crystals' ionisation energies in HSE06, one-shot or self-consistent, against 9 from photoemission on oxides and GaN: 7% off on average (our mark is 10%), and 3 are too large in size; the changes between them are 71% off (mark 50%), and 24 of 27 go the right way. This missed our marks. A search with twice the effort, from another seed, found a lower form, by over 0.02 J/m², in 3 of 34 films with an ending or moved ions that keep their phase. The largest gain was 0.09 J/m², or 8% of their mean surface energy. The records give the forms so found, but a film with no such start may have missed as much. With hydrogen on the faces, the levels depend on which of several nearly tied arrangements is lowest. In 33 of our first 94 watered films with several forms, those within 0.1 eV of each other differed by over 0.5 eV in the vacuum's step, and by up to 1.9 eV, or 30% of an ionisation energy. One-shot gaps are wider than self-consistent ones by 10% in TiO2, 32% in CeO2, and within 5% of them in our other compounds that had both."], "members": [{"member": "nothing", "note": "A film that we count as having left this phase is 0.16 J/m² lower in r²SCAN+rVV10. Its faces have over 11 μC/cm² of uncancelled charge. Any faces with which it leaves its phase are passed over, so its faces needn't be those that it has at other thicknesses.", "r²SCAN+rVV10": 3.87, "one-shot HSE06": 4.93, "HSE06": 4.73}, {"member": "1 × (H⁺ taken off on the polarisation's positive face and H⁺ added on its negative one)", "r²SCAN+rVV10": 4.41, "one-shot HSE06": 5.65, "HSE06": 5.52}], "agreement": {"margin": 0.05, "all methods": {"on_each_member's_sign": {"agree": 2, "disagree": 0}, "on_each_pair's_order": {"agree": 1, "disagree": 0}}, "one-shot HSE06 against r²SCAN+rVV10": {"on_each_member's_sign": {"agree": 2, "disagree": 0}, "on_each_pair's_order": {"agree": 1, "disagree": 0}, "mean_difference": 1.15, "mean_absolute_difference_as_percent_of_the_mean_size": 27.8, "mean_absolute_difference_in_changes_between_members_as_percent_of_their_mean_size": 33.3}, "HSE06 against r²SCAN+rVV10": {"on_each_member's_sign": {"agree": 2, "disagree": 0}, "on_each_pair's_order": {"agree": 1, "disagree": 0}, "mean_difference": 0.985, "mean_absolute_difference_as_percent_of_the_mean_size": 23.8, "mean_absolute_difference_in_changes_between_members_as_percent_of_their_mean_size": 46.3}}}, {"quantity": "the vacuum's level beside the polarisation's negative face, over that beside its positive one, in eV", "methods_and_checks": ["Single points, in VASP unless another code is named, on r²SCAN+rVV10 structures that the learned potential PET-MAD searched, at 0 K with static nuclei. One-shot HSE06 is HSE06's energy and levels on r²SCAN+rVV10's orbitals, without self-consistency. It hasn't been checked against measurements. A search with twice the effort, from another seed, found a lower form, by over 0.02 J/m², in 3 of 34 films with an ending or moved ions that keep their phase. The largest gain was 0.09 J/m², or 8% of their mean surface energy. The records give the forms so found, but a film with no such start may have missed as much. With hydrogen on the faces, the levels depend on which of several nearly tied arrangements is lowest. In 33 of our first 94 watered films with several forms, those within 0.1 eV of each other differed by over 0.5 eV in the vacuum's step, and by up to 1.9 eV, or 30% of an ionisation energy."], "members": [{"member": "nothing", "note": "A film that we count as having left this phase is 0.16 J/m² lower in r²SCAN+rVV10. Its faces have over 11 μC/cm² of uncancelled charge. Any faces with which it leaves its phase are passed over, so its faces needn't be those that it has at other thicknesses.", "r²SCAN+rVV10": 0.45, "r²SCAN": 0.45, "PBEsol": 0.37, "LDA": 0.37}, {"member": "1 × (H⁺ taken off on the polarisation's positive face and H⁺ added on its negative one)", "r²SCAN+rVV10": -0.39, "r²SCAN": -0.38, "PBEsol": -0.36, "LDA": -0.37}], "agreement": {"margin": 0.05, "all methods": {"on_each_member's_sign": {"agree": 2, "disagree": 0}, "on_each_pair's_order": {"agree": 1, "disagree": 0}}, "r²SCAN against r²SCAN+rVV10": {"on_each_member's_sign": {"agree": 2, "disagree": 0}, "on_each_pair's_order": {"agree": 1, "disagree": 0}, "mean_difference": 0.005, "mean_absolute_difference_as_percent_of_the_mean_size": 1.2, "mean_absolute_difference_in_changes_between_members_as_percent_of_their_mean_size": 1.2}, "PBEsol against r²SCAN+rVV10": {"on_each_member's_sign": {"agree": 2, "disagree": 0}, "on_each_pair's_order": {"agree": 1, "disagree": 0}, "mean_difference": -0.025, "mean_absolute_difference_as_percent_of_the_mean_size": 13.1, "mean_absolute_difference_in_changes_between_members_as_percent_of_their_mean_size": 13.1}, "LDA against r²SCAN+rVV10": {"on_each_member's_sign": {"agree": 2, "disagree": 0}, "on_each_pair's_order": {"agree": 1, "disagree": 0}, "mean_difference": -0.03, "mean_absolute_difference_as_percent_of_the_mean_size": 11.9, "mean_absolute_difference_in_changes_between_members_as_percent_of_their_mean_size": 11.9}}}, {"quantity": "the polar shift in the film's middle, as a percentage of the crystal's", "methods_and_checks": ["Single points, in VASP unless another code is named, on r²SCAN+rVV10 structures that the learned potential PET-MAD searched, at 0 K with static nuclei. One-shot HSE06 is HSE06's energy and levels on r²SCAN+rVV10's orbitals, without self-consistency. It hasn't been checked against measurements. A search with twice the effort, from another seed, found a lower form, by over 0.02 J/m², in 3 of 34 films with an ending or moved ions that keep their phase. The largest gain was 0.09 J/m², or 8% of their mean surface energy. The records give the forms so found, but a film with no such start may have missed as much. With hydrogen on the faces, the levels depend on which of several nearly tied arrangements is lowest. In 33 of our first 94 watered films with several forms, those within 0.1 eV of each other differed by over 0.5 eV in the vacuum's step, and by up to 1.9 eV, or 30% of an ionisation energy."], "members": [{"member": "nothing", "note": "A film that we count as having left this phase is 0.16 J/m² lower in r²SCAN+rVV10. Its faces have over 11 μC/cm² of uncancelled charge. Any faces with which it leaves its phase are passed over, so its faces needn't be those that it has at other thicknesses.", "r²SCAN+rVV10": 22.0}, {"member": "1 × (H⁺ taken off on the polarisation's positive face and H⁺ added on its negative one)", "r²SCAN+rVV10": 106.0}]}]}